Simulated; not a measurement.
{"formula": "SrLa2Pt2", "space_group": "P4/mbm", "property": "electric field gradients and quadrupole couplings", "method": {"name": "r²SCAN", "program": "dft", "known_error": "These runs use's own PAW data, which differ from the ground state's."}, "notes": ["The gradients are for atoms at rest. Vzz is the tensor's principal value of largest size. A coupling is the size of eQVzz/h, for the isotope's tabulated quadrupole moment Q (Stone, IAEA, INDC(NDS)-0833, 2021).", "Spin–orbit coupling is left out, which can move the gradients at and beside Pt. In our tests it moved some heavy elements' by next to nothing, and Bi's in Bi₂Se₃ by over half.", "We haven't compared a gradient at Pt with measurement, so the known error doesn't cover it."], "caution": "Some of these results are doubtful; see the notes after them.", "values": {"sites": {"Sr": {"Vzz_1e21_V_per_m2": 5.13, "asymmetry": 0.0, "isotope": "87Sr", "quadrupole_coupling_size_MHz": 37.8, "highest_NQR_line_MHz": 6.31}, "La": {"Vzz_1e21_V_per_m2": 9.03, "asymmetry": 0.3, "isotope": "139La", "quadrupole_coupling_size_MHz": 45.0, "highest_NQR_line_MHz": 9.55}, "Pt": {"Vzz_1e21_V_per_m2": -8.64, "asymmetry": 0.89, "Vzz_axis": "at right angles to c (towards a neighbouring Pt)"}}}, "structure": {"cell": {"a": 8.198, "c": 4.122}, "sites": [["Sr", "2a", 0, 0, 0], ["La", "4h", 0.155, 0.655, 0.5], ["Pt", "4g", 0.3627, 0.8627, 0]], "relaxed_in": "r²SCAN", "starting_structure": "a calculated one from the Alexandria database"}, "ground_state": {"method": "r²SCAN", "program": "dft", "energy_above_hull_meV_per_atom": 83, "magnetic_order": "none"}, "notes_on_the_results": {"notes": ["By Löwdin's projections in the DFT code, Pt's d orbitals hold 9.06 electrons, and dxy + dx²−y² − (dxz + dyz)/2 − dz² is +0.01, with z along the axis of Vzz. These counts move charge from anions to cations, so they compare only between sites with like neighbours, and to about 0.03 electron. A positive imbalance makes Vzz more positive, but uneven p orbitals, which aren't counted, often outweigh it.", "The gradient at Pt is what is left of large parts that cancel.", "At Sr and La, a coarser mesh of k-points may change the gradient by up to a quarter, or by 0.04 × 10²¹ V/m² where it is small.", "Where the asymmetry is near 1, Vzz's sign and axis say little."]}, "run_times": {"this_property": ["r²SCAN single point with electric field gradients (10 atoms, 1,372 k-points): 86 s on 4 vCPUs (Intel Xeon).", "r²SCAN single point with electric field gradients on a coarser k-mesh as a check (10 atoms, 640 k-points): 65 s on 4 vCPUs (Intel Xeon).", "r²SCAN single point (10 atoms, 350 k-points): 88 s on 4 vCPUs (Intel Xeon).", "Together these used 16 vCPU-minutes."]}}